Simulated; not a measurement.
{"formula": "BeO", "space_group": "P6_3mc", "property": "the optical frequencies, with the atoms that move in each", "method": {"name": "lattice dynamics at Γ, starting from the crystal as relaxed in rev-vdW-DF2", "program": "VASP 6.6.1", "run_in": "rev-vdW-DF2", "as_run": ["VASP calculated the vibrations at Γ from displacements in rev-vdW-DF2, for the relaxed crystal."], "in_general": "The harmonic frequencies at the zone centre of the primitive cell are calculated in the ground state's own method and magnetic order, for a metal or an insulator. They leave out the longitudinal shift, anharmonicity and the rest of the zone, so they can't show that a crystal is stable. Against 15 or more crystals' measurements, r²SCAN's and HSE06's highest frequency was typically 2 or 3% off, more if soft. Our DFT code gives the force constants, or VASP the forces on displaced atoms, from which our own scripts take them. The scripts impose the crystal's symmetry and the acoustic sum rule, and find the modes."}, "notes": ["VASP calculated the vibrations at Γ from displacements in rev-vdW-DF2, for the relaxed crystal."], "values": {"lowest_optical_vibration_at_Γ_in_cm⁻¹": 328, "highest_vibration_at_Γ_without_the_longitudinal_shift_in_cm⁻¹": 875}, "structure": {"cell": {"a": 2.705, "c": 4.395}, "sites": [["Be", "2b", "1/3", "2/3", 0], ["O", "2b", "1/3", "2/3", 0.3776]], "relaxed_in": "rev-vdW-DF2", "starting_structure": "a measured one from the Crystallography Open Database"}, "notes_on_the_results": {"notes": ["Optical vibrations at Γ in cm⁻¹, each with the element that has the largest share of its kinetic energy: 328 (×2, 67% O), 688 (64% Be), 689 (×2, 67% Be), 706 (95% O), 728 (×2, 64% Be), 875 (95% Be). In a polar crystal these are the transverse frequencies.", "Each element's frequency in cm⁻¹, if one of its atoms moved in every primitive cell, all in step, with the other atoms held, as a root mean square over sites and directions: Be 638 and O 503. That leaves out the forces between an atom and its own copies, the nearest 2.7 Å away, so an atom that moved alone could be far faster. The root mean square of all the frequencies at Γ, with the three acoustic ones as zero, is 575 cm⁻¹."]}, "run_times": {"this_calculation": ["VASP, rev-vdW-DF2 forces in one displaced cell for Γ phonons, 4 runs (4 atoms, 486 k-points): 18 to 59 s each on 16 vCPUs (AMD EPYC), summing to 2.2 min."]}}